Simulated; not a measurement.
{"formula": "Ho3Mn3Ga2Si", "space_group": "P-62m", "property": "Raman spectrum", "method": {"name": "harmonic modes at Γ, from force constants by displacements in r²SCAN", "program": "Our DFT code, with our own scripts for the modes and their symmetries", "known_error": "In our tests on 8 metals, half of 23 measured Raman lines were met within 2.1%, but three were 13 to 15% off."}, "notes": ["Only a few kinds of bond are examined in naming a mode's motion, so it may also stretch others.", "The lines' areas aren't calculated.", "The magnetic order has less symmetry than the atoms, and the modes are averaged over its domains, so any splitting that it causes is left out.", "Scattering by magnons is left out.", "The k-points can move a metal's low modes far: in our tests a denser mesh raised one by half in one metal, and made a large imaginary one real in another.", "Our tests of these vibrations against measurement had no crystal with a partly filled 4f shell in the core.", "The remaining notes are on the crystal's structure and ground state.", "A real form can lie above another if it is made at high pressure or temperature. DFT can also misrank two forms, as r²SCAN puts rutile above anatase, and hcp Co above bcc.", "Ho is calculated as trivalent, with its 4f electrons held in the core, so their moment and levels are left out. Its PAW file is pslibrary's, regenerated with an added f projector that was set by agreement with VASP.", "r²SCAN can give a metal moments that are too large, or that the real one lacks, and can choose the wrong order.", "r²SCAN's large moments on Mn made several metals' volumes over 5% too large in our tests."], "caution": "Some of these results are doubtful; see the notes after them.", "values": {"lines_allowed_by_symmetry": 10, "strongest_line_cm-1": null, "strongest_line_percent_of_area": null, "strongest_line_efficiency_1e-9_per_cm_per_sr": null, "total_efficiency_1e-9_per_cm_per_sr": null, "lines": [{"frequency_cm-1": 89, "symmetry": "E′", "kinetic_energy_and_motion": "Ho 79%"}, {"frequency_cm-1": 91, "symmetry": "A1′", "kinetic_energy_and_motion": "Ho 99%"}, {"frequency_cm-1": 102, "symmetry": "E″", "kinetic_energy_and_motion": "Ho 100%"}, {"frequency_cm-1": 139, "symmetry": "E′", "kinetic_energy_and_motion": "Mn 57%, Ho 35%"}, {"frequency_cm-1": 152, "symmetry": "E′", "kinetic_energy_and_motion": "Ga 55%, Mn 41%"}, {"frequency_cm-1": 166, "symmetry": "E″", "kinetic_energy_and_motion": "Mn 100%"}, {"frequency_cm-1": 177, "symmetry": "E′", "kinetic_energy_and_motion": "Ga 57%, Mn 38%"}, {"frequency_cm-1": 179, "symmetry": "E′", "kinetic_energy_and_motion": "Ga 50%, Mn 32%, Ho 16%"}, {"frequency_cm-1": 187, "symmetry": "A1′", "kinetic_energy_and_motion": "Mn 99%"}, {"frequency_cm-1": 257, "symmetry": "E′", "kinetic_energy_and_motion": "Si 89%; stretches Mn–Si"}], "optical_modes_by_where_symmetry_allows_them": {"Raman": "2A1′ + 2E″", "infrared": "3A2″", "Raman and infrared": "6E′", "neither Raman nor infrared": "A1″ + 2A2′"}}, "structure": {"cell": {"a": 7.047, "c": 4.115}, "sites": [["Ho", "3f", 0.4166, 0, 0], ["Mn", "3g", 0.7693, 0, 0.5], ["Ga", "2d", "1/3", "2/3", 0.5], ["Si", "1a", 0, 0, 0]], "relaxed_in": "r²SCAN", "starting_structure": "a calculated one from the Materials Project"}, "ground_state": {"method": "r²SCAN", "program": "our DFT code", "energy_above_hull_meV_per_atom": 26, "magnetic_order_without_4f_moments": "antiferromagnetic"}, "notes_on_the_results": {"notes": ["In r²SCAN the crystal has no gap, so any laser would be in resonance.", "A separate calculation of its harmonic spectrum, by frozen waves, found no imaginary mode at its own wavevectors.", "The remaining notes are on the crystal's structure and ground state.", "The crystal lies 26 meV per atom above another structure of this formula, one from the Materials Project in space group P-6.", "A non-collinear magnetic order, of which none was calculated, is likely to be lower.", "In its magnetic order, a distortion strains the crystal by up to 0.6% and shifts atoms by up to 0.03 Å, which is averaged out in the structure that is given."]}, "run_times": {"this_property": ["Our DFT code, r²SCAN finite-difference Γ-point phonons with their ground state (18 atoms, 240 k-points, spin-polarised): 2.9 h on 16 vCPUs (Intel Xeon)."]}}